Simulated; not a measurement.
{"formula": "Bi2OS2", "space_group": "Cmc2_1", "property": "Seebeck coefficient against doping and temperature", "of": {"carriers": "holes"}, "method": {"name": "Boltzmann equation at a constant relaxation time, on r²SCAN's bands with spin–orbit coupling", "program": "The DFT code and BoltzTraP2 26.3.1", "known_error": "In our only tests with gaps over 1 eV in r²SCAN, on three oxides and TiCoSb, whose gaps reach 2.2 eV, it fell short of all 14 measured coefficients, typically by a third."}, "notes": ["BoltzTraP2 interpolated the bands from 174 k-points that symmetry leaves distinct, and misses further points near the edges by about 4 meV.", "Each mass is that of one parabolic band with as many holes and the same conductivity or Seebeck coefficient. Those are of the holes alone, and count the undoped crystal's own among them.", "The values without an axis are for grains of all orientations side by side.", "While one sign of carrier conducts, the coefficient depends on how the relaxation time changes with energy, and not on its length. The second set of values has scattering in proportion to the density of states, which in doped crystals missed measurements by more, nearly always falling short, and sometimes had the wrong sign.", "The highest power factor is sought among the dopings of 10¹⁷ to 10²¹ per cm³ that give the coefficient the carriers' own sign, and leave the Fermi level within 0.5 eV of the gap.", "Doping only moves the Fermi level in the static crystal's bands, which is crude at 10²¹ per cm³. Phonon drag and polarons are left out, and whether the crystal can be so doped or so heated isn't calculated.", "The remaining notes are on the crystal's structure and ground state.", "Without spin–orbit coupling, the gap in r²SCAN of a compound of Pb, Bi or Po can be far wider than the real one, as it is in PbTe and Bi₂Te₃.", "With spin–orbit coupling a gap in r²SCAN is usually too narrow, so it needn't be nearer the real one than the gap without."], "caution": "Some of these results are doubtful; see the notes after them.", "structure": {"cell": {"a": 3.924, "b": 15.401, "c": 7.515}, "sites": [["Bi", "4a", 0, 0.0577, 0], ["Bi", "4a", 0, 0.3298, 0.1389], ["O", "4a", 0, 0.1005, 0.7203], ["S", "4a", 0, 0.2989, 0.5002], ["S", "4a", 0, 0.4545, 0.8685]], "relaxed_in": "r²SCAN", "starting_structure": "a calculated one from the Alexandria database"}, "values": {"net_doping_per_cm3": [1e+18, 1e+19, 1e+20, 1e+21], "seebeck_coefficient_microvolt_per_K": {"300 K": [500, 304, 129, 38], "600 K": [594, 396, 208, 73], "900 K": [602, 460, 268, 110]}, "seebeck_coefficient_with_scattering_by_density_of_states_microvolt_per_K": {"300 K": [442, 249, 87, -34], "600 K": [531, 334, 146, -15], "900 K": [409, 386, 194, 19]}, "seebeck_coefficient_by_axis_microvolt_per_K": {"a": {"300 K": [498, 303, 127, 22], "600 K": [587, 390, 200, 54], "900 K": [558, 449, 256, 99]}, "b": {"300 K": [502, 306, 130, 26], "600 K": [592, 394, 204, 54], "900 K": [587, 450, 256, 90]}, "c": {"300 K": [498, 302, 128, 59], "600 K": [602, 405, 219, 101], "900 K": [652, 478, 288, 133]}}, "conductivity_over_relaxation_time_1e18_per_ohm_m_s": {"300 K": [0.042, 0.42, 4.0, 26], "600 K": [0.037, 0.36, 3.5, 22], "900 K": [0.03, 0.28, 2.7, 18]}, "conductivity_over_relaxation_time_by_axis_1e18_per_ohm_m_s": {"a": {"300 K": [0.034, 0.34, 3.2, 18], "600 K": [0.029, 0.29, 2.7, 15], "900 K": [0.023, 0.21, 2.0, 12]}, "b": {"300 K": [0.05, 0.5, 4.9, 30], "600 K": [0.044, 0.44, 4.2, 24], "900 K": [0.035, 0.33, 3.1, 19]}, "c": {"300 K": [0.041, 0.41, 3.9, 30], "600 K": [0.037, 0.36, 3.5, 26], "900 K": [0.031, 0.3, 2.9, 22]}}, "undoped_seebeck_coefficient_microvolt_per_K": {"600 K": -202, "900 K": -139}, "undoped_seebeck_coefficient_with_scattering_by_density_of_states_microvolt_per_K": {"600 K": -673, "900 K": -442}, "undoped_seebeck_coefficient_by_axis_microvolt_per_K": {"a": {"600 K": -407, "900 K": -313}, "b": {"600 K": -233, "900 K": -178}, "c": {"600 K": 179, "900 K": 209}}, "undoped_conductivity_over_relaxation_time_1e18_per_ohm_m_s": {"600 K": 0.00025, "900 K": 0.011}, "undoped_conductivity_over_relaxation_time_by_axis_1e18_per_ohm_m_s": {"a": {"600 K": 0.00026, "900 K": 0.012}, "b": {"600 K": 0.00031, "900 K": 0.014}, "c": {"600 K": 0.00017, "900 K": 0.0077}}, "undoped_carriers_of_each_sign_per_cm3": {"600 K": 2500000000000000.0, "900 K": 1.5e+17}, "fermi_level_below_the_valence_band_top_eV": {"300 K": [-0.08, -0.02, 0.07, 0.27], "600 K": [-0.23, -0.11, 0.03, 0.23], "900 K": [-0.41, -0.23, -0.04, 0.19]}, "conductivity_mass_in_electron_masses": {"300 K": [0.68, 0.68, 0.7, 1.1], "600 K": [0.77, 0.77, 0.81, 1.3], "900 K": [1.0, 1.0, 1.1, 1.6]}, "seebeck_mass_in_electron_masses": {"300 K": [1.0, 1.1, 1.1, 1.3], "600 K": [1.1, 1.1, 1.1, 1.3], "900 K": [1.2, 1.2, 1.2, 1.3]}, "highest_power_factor_over_relaxation_time_1e10_W_per_m_K2_s": {"300 K": 6.7, "600 K": 16, "900 K": 25}, "doping_at_that_power_factor_per_cm3": {"300 K": 9e+19, "600 K": 2e+20, "900 K": 4e+20}, "seebeck_coefficient_at_that_power_factor_microvolt_per_K": {"300 K": 139, "600 K": 150, "900 K": 165}, "gap_of_these_bands_eV": 1.0}, "ground_state": {"method": "r²SCAN", "program": "dft", "energy_above_hull_meV_per_atom": 33, "magnetic_order": "none"}, "notes_on_the_results": {"notes": ["The undoped crystal's own electrons and holes change the coefficient by 10 μV/K or more up to 10¹⁸ per cm³ at 900 K, and the second set's often at heavier doping and lower temperature too. Those values hang on the gap, and on giving electrons and holes the same relaxation time. r²SCAN usually makes a gap too narrow. HSE06 gives these bands a gap of 1.29 eV.", "The bands have a gap of 1.00 eV, against a gap of 1.72 eV without spin–orbit coupling.", "Within 0.3 eV of their top, the valence bands have maxima at a point near k = (0.37, 1, 0) (2 valleys) and at Γ (one valley, 0.25 eV lower). Here k is in the reciprocal axes of the conventional cell. Valleys with a barrier of under 15 meV between them count as one.", "The undoped values hang on the gap, and the coefficient above all on the assumption that electrons and holes have the same relaxation time. At 600 K they hold only for a perfect crystal, since a real one's defects can outnumber so few carriers. At 300 K the gap is too wide for the sums to give them.", "The remaining notes are on the crystal's structure and ground state.", "The crystal lies 33 meV per atom above another structure of this formula, one from the Materials Project in space group P4/nmm."]}, "run_times": {"this_property": ["r²SCAN+SOC single point with band energies, 3 runs (10 atoms, 48 k-points): from 16 s (bands at 42 k-points) to 31 s (bands at 97 k-points) on 16 vCPUs (AMD EPYC), summing to 74 s.", "BoltzTraP2, band interpolation and Boltzmann transport (10 atoms, 18 bands, 174 irreducible k-points): 7 s on 4 vCPUs (AMD EPYC).", "BoltzTraP2, band interpolation and search for valleys (10 atoms, 18 bands, 174 irreducible k-points): 4 s on 4 vCPUs (AMD EPYC).", "Together these used 20 vCPU-minutes."]}}